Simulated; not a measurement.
{"molecule": "HONO", "what": "The cross section and rate for the ionisation of nitrous acid by electrons, with its polarisability, in the gas", "formula": "HNO2", "smiles": "ON=O", "about": "Each species is calculated as one molecule in vacuum, in its lowest form found. Molecules are chosen to fill series, and some have never been made.", "series": ["The ions of the nitrosyl compounds XNO, in the gas"], "method": {"structure": "The lowest form found of the neutral, a singlet, from starts that the learned potential OrbMol-v2 proposed. It was relaxed in ωB97X-D3(BJ), in PySCF.", "cross_section": "The binary-encounter-Bethe (BEB) model of Kim and Rudd (Phys. Rev. A 50, 3954), a formula with no fitted constant, on the binding and kinetic energies of Hartree–Fock orbitals from PySCF 2.15.1. Those are in def2-TZVP. The level with the largest share (99%) of the orbital that ωB97X-D3(BJ)'s ion lacks is moved to ωB97M-V's vertical ionisation energy, as is any that lies above that, and the others keep Hartree–Fock's energies, which are often too deep. The rates depend strongly on those levels, so they're rougher than the peak. It's the total over all the ions that a collision gives, but leaves out excitation followed by autoionisation. Orbitals of like energies are listed together.", "on_G₀W₀'s_levels": "The same sum, on ωB97X-D3(BJ)'s orbitals in that basis, with their binding energies from PySCF's G₀W₀ (density-fitted, by analytic continuation), and with no level moved. Each estimates a band of the photoelectron spectrum, without spin–orbit coupling, though beyond about 20 eV a real band often breaks up into satellites. Levels that DFT puts deeper than 40 eV only keep DFT's energies, and are marked so. A level's make-up is Löwdin's, in the free atoms' orbitals.", "dipole_and_polarisability": "ωB97M-V without its VV10 term, in PySCF, with all electrons in x2c-TZVPPall and diffuse functions. The polarisability is the electronic part alone, from the dipole in small static fields."}, "checks_against_measurements": ["On 13 measured peak cross sections of main-group molecules (etchants, CO2 and halides of Si, Ga, Ge and Sn), BEB on Hartree–Fock's levels is off by a mean of 1.54 Å² (20.6%), and it misses the limits that were set beforehand (20% in values, 50% in their differences, and 85% of those with the right sign). Its mean signed error is -9.8%, and its largest is 3.71 Å². Its differences between related molecules are 38% off, and 10 of the 11 that are clearly not zero have the right sign. On those 13, BEB on G₀W₀'s levels is off by 22.7%, and misses the limits too. On 7 more (alcohols, oxides of nitrogen and C2H2), which are too few to judge, the two are off by 12.5% and 20.6%, or 16.1% and 19.5% with a rough value for SiMe4.", "The rates, and the cross sections away from the peak, aren't checked.", "On 240 measured photoelectron bands up to 20 eV, of 50 small closed-shell molecules with no metal (matched in order), G₀W₀ is off by a mean of 0.24 eV (1.6%) and at most 1.0 eV, which passes the limit of 3% that was set beforehand. On 58 measured first bands of closed shells, many with heavy atoms, G₀W₀ is off by a mean of 0.15 eV (1.3%) and at most 0.5 eV, which passes the limit of 3% that was set beforehand. Radicals' aren't checked.", "On 16 measured polarisabilities (of hydrides, halides, three metallocenes and OsO4), ωB97M-V is off by a mean of 0.31 Å³ (3.6%), which passes the limit of 6% that was set beforehand, as do its trends. Its mean signed error is -2.2%, and its largest is 0.93 Å³. Its differences between related molecules are 11% off, and 23 of the 23 that are clearly not zero have the right sign."], "vertical_ionisation_energy_eV": {"ωB97M-V": 11.55, "PBE0-D3(BJ)": 11.47, "r²SCAN-D4": 11.33, "B2GP-PLYP-D3(BJ)": 11.64, "CCSD(T)": 11.59}, "Hartree–Fock_orbitals_[binding_eV,kinetic_eV,electrons]": [[12.9, 69.0, 2, "moved to the ionisation energy"], [14.5, 64.7, 2], [16.6, 66.3, 2], [19.0, 50.7, 2], [20.4, 57.0, 2], [21.2, 65.2, 2], [26.3, 69.7, 2], [38.5, 77.3, 2], [44.0, 70.1, 2], [429.8, 602.5, 2], [562.0, 794.5, 4]], "BEB_cross_section_Å²": {"12 eV": 0.0245, "15 eV": 0.217, "20 eV": 0.759, "30 eV": 2.08, "50 eV": 3.55, "70 eV": 4.15, "100 eV": 4.38, "200 eV": 3.9, "500 eV": 2.5, "1000 eV": 1.57}, "its_peak": {"eV": 104, "Å²": 4.39}, "BEB_rate_coefficient_for_Maxwellian_electrons_m³_per_s": {"kT = 2 eV": {"value": 3.2e-17, "with_the_methods'_highest_and_lowest_ionisation_energies": [3e-17, 3.6e-17]}, "kT = 3 eV": {"value": 3.5e-16, "with_the_methods'_highest_and_lowest_ionisation_energies": [3.4e-16, 3.7e-16]}, "kT = 5 eV": {"value": 3e-15, "with_the_methods'_highest_and_lowest_ionisation_energies": [2.9e-15, 3.1e-15]}, "kT = 10 eV": {"value": 2e-14, "with_the_methods'_highest_and_lowest_ionisation_energies": [2e-14, 2.1e-14]}}, "on_G₀W₀'s_levels": {"G₀W₀_levels_[binding_eV,kinetic_eV,electrons,make-up]": [[11.6, 70.8, 2, "67% O 2p"], [13.4, 67.2, 2, "99% O 2p"], [15.1, 67.5, 2, "62% O 2p"], [18.0, 54.4, 4, "57% O 2p, 36% N 2p"], [19.5, 69.9, 2, "62% O 2p, 21% O 2s"], [23.6, 68.5, 2, "40% O 2p, 22% N 2s"], [33.2, 78.4, 2, "68% O 2s, 21% N 2p"], [38.0, 70.9, 2, "45% O 2s, 31% N 2s"], [397.5, 601.6, 2, "100% N 1s", "DFT's"], [525.2, 793.8, 4, "100% O 1s", "DFT's"]], "BEB_cross_section_Å²": {"12 eV": 0.0203, "15 eV": 0.254, "20 eV": 0.967, "30 eV": 2.47, "50 eV": 4.08, "70 eV": 4.7, "100 eV": 4.91, "200 eV": 4.32, "500 eV": 2.75, "1000 eV": 1.73}, "its_peak": {"eV": 100, "Å²": 4.91}, "BEB_rate_coefficient_for_Maxwellian_electrons_m³_per_s": {"kT = 2 eV": 3.7e-17, "kT = 3 eV": 4.1e-16, "kT = 5 eV": 3.6e-15, "kT = 10 eV": 2.4e-14}, "agreement": "Its first level, at 11.62 eV, is 1% above ωB97M-V's vertical ionisation energy. Its peak is 12% above that on Hartree–Fock's levels, and its rate at kT = 3 eV is 20% above theirs."}, "in_ωB97M-V": {"dipole_moment_D": 1.52, "mean_polarisability_Å³": 3.02}, "atoms_in_ωB97X-D3(BJ)_Å": "O 0.000 0.000 0.000; N 1.364 0.097 -0.005; O 1.907 -0.947 -0.051; H -0.202 -0.957 -0.038", "run_times": ["ωB97X-D3(BJ) relaxations of a neutral species, with its vibrations, and its single points in four functionals and with spin–orbit coupling, and its ions at that structure, its Hartree–Fock orbitals and its dipole in small fields, in PySCF (4 atoms): 76 s on 4 vCPUs (AMD EPYC).", "ωB97X-D3(BJ) single points of a neutral and its cation, with the neutral's Hartree–Fock orbitals and G0W0 levels, in PySCF (4 atoms): 10 s on 4 vCPUs (AMD EPYC)."]}